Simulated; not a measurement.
{"material": "Mg₀.₂₅Zn₀.₇₅O/ZnO on In₀.₃₁₂₅Al₀.₆₈₇₅N(0001)", "family": "junctions of wurtzite nitrides and oxides", "design": {"substrate": "In0.3125Al0.6875N", "face": "0001", "first": "Mg0.25Zn0.75O", "second": "ZnO"}, "junction": "Mg₀.₂₅Zn₀.₇₅O/ZnO on In₀.₃₁₂₅Al₀.₆₈₇₅N(0001)", "substrate": "In0.3125Al0.6875N", "face": "0001", "method": "VASP. Each layer is strained to the substrate's lattice and relaxed in r²SCAN+rVV10. Its band edges are HSE06's, plus the shift that spin–orbit coupling gives the valence edge in r²SCAN. A superlattice of the two, relaxed in r²SCAN, lines them up. An alloy's conduction edge is the centre of its lowest unfolded valley.", "check_against_measurements": {"summary": "Against ten measured wurtzite junctions, all with GaN or ZnO as one side, changes in the barrier for holes were worse than predicting none. That comes from ScAlN on GaN, which missed a second-hand value (Jin et al., 2020, as quoted by Lonergan et al., 2026) by 0.79 eV. Our DFT code gives the same barrier within 0.01, and the cause is unchecked. Scandium was left out of these rules after that was seen. The other nine missed by 0.07 on average, where their measured barriers average only 0.11 and none is over 0.25, so they miss the bar too. Of four barriers for electrons, two came out at about half the measured value, and one at over twice it. Larger barriers are unchecked, and the gaps weren't scored.", "properties": {"barrier for electrons": {"bar": "missed, with only four measured junctions against the six needed, which were 0.18 eV off on barriers that average 0.33", "least_change_taken_as_resolved": "0.35 eV"}, "barrier for holes": {"bar": "missed, with an error in a change of 0.25 eV, or 0.09 without one junction with scandium, where predicting no change has 0.17 and the bar is half of that", "least_change_taken_as_resolved": "0.35 eV"}}, "failed": {"barrier for holes, counting one junction with scandium, which was then left out of the family": "an error in a change of 0.25 eV, against a bar of 0.09 and 0.17 for predicting no change"}}, "limits": "The atoms are at rest and the interfaces abrupt. Each layer is taken as coherent and uniform, whether or not it could be grown so. This method's gaps are mostly too small, by up to about 0.3 eV in cubic III–V compounds, 0.5 in cubic II–VI ones and 0.9 in ZnO, so it can close a narrow gap that is really open. On this polar face the layers' polarisation gives them fields. The barriers are the steps at the interfaces, without those. An alloy's small cell can split its top valence bands without any strain, which lifts its valence edge. The small cell also mixes the valleys, so the conduction edge can lie 0.3 eV above the cell's lowest level, and is then uncertain by about 0.1. The line-up is the mean over two cuts of the alloy's cell, of which the first is shown.", "definition": "A barrier is the step in energy that a carrier meets in passing from the first layer into the second, as the mean of the superlattice's two interfaces. For electrons it is the second layer's conduction edge less the first's, and for holes the first layer's valence edge less the second's.", "barriers_eV": {"HSE06": {"electrons": -0.369, "holes": -0.192}, "HSE06 with spin–orbit coupling": {"electrons": -0.369, "holes": -0.195}}, "alignment_as_calculated": "of type I, with both carriers in the second layer, though its smaller barrier is near enough to zero for the method's error to change the type", "fields_along_0001_in_the_superlattices_layers_MV_per_cm": [0.3, -0.5], "first_layer": {"material": "Mg0.25Zn0.75O", "cell": "one special quasirandom structure of 32 atoms", "unstrained_a_by_Vegards_law_A": 3.23, "mean_strain_in_plane_percent": 0.31, "strain_along_growth_axis_percent": -0.69, "mean_tensile_stress_in_plane_GPa": 0.2, "mean_bond_lengths_A": {"Mg–O": 1.96, "Zn–O": 1.974}, "band_gap_eV": {"HSE06": 3.055, "HSE06 with spin–orbit coupling": 3.039}, "HSE06_valleys_above_conduction_edge_eV": {"Γ": [0.0], "U": [4.54, 4.57, 4.57], "M": [5.13, 5.15, 5.15], "K": [6.28]}, "r2SCAN_splitting_of_top_two_valence_bands_by_strain_and_the_cells_low_symmetry_eV": 0.037, "structure_before_relaxing": {"cell_A": [[6.48, 0.0, 0.0], [-3.24, 5.612, 0.0], [0.0, 0.0, 10.401]], "symbols": ["Mg", "O", "Zn", "O", "Zn", "O", "Zn", "O", "Zn", "O", "Mg", "O", "Zn", "O", "Zn", "O", "Zn", "O", "Zn", "O", "Mg", "O", "Zn", "O", "Zn", "O", "Zn", "O", "Mg", "O", "Zn", "O"], "positions_A": [[0.0, 1.871, 1.3], [0.0, 1.871, 3.25], [1.62, 0.935, 3.9], [1.62, 0.935, 0.65], [0.0, 1.871, 6.5], [0.0, 1.871, 8.451], [1.62, 0.935, 9.101], [1.62, 0.935, 5.85], [-1.62, 4.677, 1.3], [-1.62, 4.677, 3.25], [0.0, 3.741, 3.9], [0.0, 3.741, 0.65], [-1.62, 4.677, 6.5], [-1.62, 4.677, 8.451], [0.0, 3.741, 9.101], [0.0, 3.741, 5.85], [3.24, 1.871, 1.3], [3.24, 1.871, 3.25], [4.86, 0.935, 3.9], [4.86, 0.935, 0.65], [3.24, 1.871, 6.5], [3.24, 1.871, 8.451], [4.86, 0.935, 9.101], [4.86, 0.935, 5.85], [1.62, 4.677, 1.3], [1.62, 4.677, 3.25], [3.24, 3.741, 3.9], [3.24, 3.741, 0.65], [1.62, 4.677, 6.5], [1.62, 4.677, 8.451], [3.24, 3.741, 9.101], [3.24, 3.741, 5.85]]}, "structure_after_relaxing": {"cell_A": [[6.48, 0.0, 0.0], [-3.24, 5.612, 0.0], [0.0, 0.0, 10.348]], "symbols": ["Mg", "O", "Zn", "O", "Zn", "O", "Zn", "O", "Zn", "O", "Mg", "O", "Zn", "O", "Zn", "O", "Zn", "O", "Zn", "O", "Mg", "O", "Zn", "O", "Zn", "O", "Zn", "O", "Mg", "O", "Zn", "O"], "positions_A": [[0.002, 1.867, 1.261], [0.001, 1.888, 3.226], [1.596, 0.934, 3.867], [1.616, 0.941, 0.663], [-0.012, 1.875, 6.454], [-0.001, 1.871, 8.443], [1.633, 0.93, 9.033], [1.618, 0.937, 5.848], [-1.617, 4.686, 1.271], [-1.61, 4.677, 3.252], [-0.002, 3.74, 3.859], [0.004, 3.736, 0.68], [-1.625, 4.663, 6.441], [-1.62, 4.668, 8.427], [0.009, 3.751, 9.048], [0.011, 3.746, 5.824], [3.24, 1.857, 1.286], [3.238, 1.87, 3.27], [4.883, 0.944, 3.868], [4.865, 0.94, 0.668], [3.241, 1.872, 6.429], [3.241, 1.867, 8.398], [4.847, 0.926, 9.041], [4.852, 0.931, 5.848], [1.621, 4.686, 1.282], [1.612, 4.679, 3.266], [3.246, 3.757, 3.861], [3.24, 3.736, 0.673], [1.623, 4.678, 6.441], [1.624, 4.673, 8.408], [3.236, 3.729, 9.044], [3.229, 3.735, 5.843]]}}, "second_layer": {"material": "ZnO", "cell": "four atoms", "unstrained_a_by_Vegards_law_A": 3.228, "mean_strain_in_plane_percent": 0.37, "strain_along_growth_axis_percent": -0.44, "mean_tensile_stress_in_plane_GPa": 0.6, "mean_bond_lengths_A": {"Zn–O": 1.972}, "band_gap_eV": {"HSE06": 2.494, "HSE06 with spin–orbit coupling": 2.475}, "HSE06_valleys_above_conduction_edge_eV": {"Γ": [0.0], "U": [4.83, 4.83, 4.83], "M": [5.32, 5.32, 5.32], "K": [6.93]}, "r2SCAN_splitting_of_top_two_valence_bands_eV": 0.037, "structure_before_relaxing": {"cell_A": [[3.24, 0.0, 0.0], [-1.62, 2.806, 0.0], [0.0, 0.0, 5.202]], "symbols": ["Zn", "O", "Zn", "O"], "positions_A": [[0.0, 1.871, 1.301], [0.0, 1.871, 3.252], [1.62, 0.935, 3.902], [1.62, 0.935, 0.65]]}, "structure_after_relaxing": {"cell_A": [[3.24, 0.0, 0.0], [-1.62, 2.806, 0.0], [0.0, 0.0, 5.191]], "symbols": ["Zn", "O", "Zn", "O"], "positions_A": [[0.0, 1.871, 1.282], [-0.0, 1.871, 3.26], [1.62, 0.935, 3.878], [1.62, 0.935, 0.665]]}}, "superlattice_before_relaxing": {"cell_A": [[6.48, 0.0, 0.0], [-3.24, 5.612, 0.0], [0.0, 0.0, 31.096]], "symbols": ["Mg", "O", "Zn", "O", "Zn", "O", "Zn", "O", "Zn", "O", "Mg", "O", "Zn", "O", "Zn", "O", "Zn", "O", "Zn", "O", "Mg", "O", "Zn", "O", "Zn", "O", "Zn", "O", "Mg", "O", "Zn", "O", "Mg", "O", "Zn", "O", "Zn", "O", "Mg", "O", "Zn", "O", "Zn", "O", "Zn", "O", "Zn", "O", "Zn", "O", "Zn", "O", "Zn", "O", "Zn", "O", "Zn", "O", "Zn", "O", "Zn", "O", "Zn", "O", "Zn", "O", "Zn", "O", "Zn", "O", "Zn", "O", "Zn", "O", "Zn", "O", "Zn", "O", "Zn", "O", "Zn", "O", "Zn", "O", "Zn", "O", "Zn", "O", "Zn", "O", "Zn", "O", "Zn", "O", "Zn", "O"], "positions_A": [[0.002, 1.867, 1.261], [0.001, 1.888, 3.226], [1.596, 0.934, 3.867], [1.616, 0.941, 0.663], [-0.012, 1.875, 6.454], [-0.001, 1.871, 8.443], [1.633, 0.93, 9.033], [1.618, 0.937, 5.848], [-1.617, 4.686, 1.271], [-1.61, 4.677, 3.252], [-0.002, 3.74, 3.859], [0.004, 3.736, 0.68], [-1.625, 4.663, 6.441], [-1.62, 4.668, 8.427], [0.009, 3.751, 9.048], [0.011, 3.746, 5.824], [3.24, 1.857, 1.286], [3.238, 1.87, 3.27], [4.883, 0.944, 3.868], [4.865, 0.94, 0.668], [3.241, 1.872, 6.429], [3.241, 1.867, 8.398], [4.847, 0.926, 9.041], [4.852, 0.931, 5.848], [1.621, 4.686, 1.282], [1.612, 4.679, 3.266], [3.246, 3.757, 3.861], [3.24, 3.736, 0.673], [1.623, 4.678, 6.441], [1.624, 4.673, 8.408], [3.236, 3.729, 9.044], [3.229, 3.735, 5.843], [0.002, 1.867, 11.609], [0.001, 1.888, 13.574], [1.596, 0.934, 14.215], [1.616, 0.941, 11.012], [-1.617, 4.686, 11.619], [-1.61, 4.677, 13.601], [-0.002, 3.74, 14.207], [0.004, 3.736, 11.029], [3.24, 1.857, 11.635], [3.238, 1.87, 13.619], [4.883, 0.944, 14.217], [4.865, 0.94, 11.017], [1.621, 4.686, 11.63], [1.612, 4.679, 13.615], [3.246, 3.757, 14.209], [3.24, 3.736, 11.021], [0.0, 1.871, 16.805], [-0.0, 1.871, 18.783], [1.62, 0.935, 19.4], [1.62, 0.935, 16.187], [0.0, 1.871, 21.996], [-0.0, 1.871, 23.974], [1.62, 0.935, 24.592], [1.62, 0.935, 21.379], [0.0, 1.871, 27.187], [-0.0, 1.871, 29.165], [1.62, 0.935, 29.783], [1.62, 0.935, 26.57], [-1.62, 4.677, 16.805], [-1.62, 4.677, 18.783], [-0.0, 3.741, 19.4], [0.0, 3.741, 16.187], [-1.62, 4.677, 21.996], [-1.62, 4.677, 23.974], [-0.0, 3.741, 24.592], [0.0, 3.741, 21.379], [-1.62, 4.677, 27.187], [-1.62, 4.677, 29.165], [-0.0, 3.741, 29.783], [0.0, 3.741, 26.57], [3.24, 1.871, 16.805], [3.24, 1.871, 18.783], [4.86, 0.935, 19.4], [4.86, 0.935, 16.187], [3.24, 1.871, 21.996], [3.24, 1.871, 23.974], [4.86, 0.935, 24.592], [4.86, 0.935, 21.379], [3.24, 1.871, 27.187], [3.24, 1.871, 29.165], [4.86, 0.935, 29.783], [4.86, 0.935, 26.57], [1.62, 4.677, 16.805], [1.62, 4.677, 18.783], [3.24, 3.741, 19.4], [3.24, 3.741, 16.187], [1.62, 4.677, 21.996], [1.62, 4.677, 23.974], [3.24, 3.741, 24.592], [3.24, 3.741, 21.379], [1.62, 4.677, 27.187], [1.62, 4.677, 29.165], [3.24, 3.741, 29.783], [3.24, 3.741, 26.57]]}, "superlattice_after_relaxing": {"cell_A": [[6.48, 0.0, 0.0], [-3.24, 5.612, 0.0], [0.0, 0.0, 31.096]], "symbols": ["Mg", "O", "Zn", "O", "Zn", "O", "Zn", "O", "Zn", "O", "Mg", "O", "Zn", "O", "Zn", "O", "Zn", "O", "Zn", "O", "Mg", "O", "Zn", "O", "Zn", "O", "Zn", "O", "Mg", "O", "Zn", "O", "Mg", "O", "Zn", "O", "Zn", "O", "Mg", "O", "Zn", "O", "Zn", "O", "Zn", "O", "Zn", "O", "Zn", "O", "Zn", "O", "Zn", "O", "Zn", "O", "Zn", "O", "Zn", "O", "Zn", "O", "Zn", "O", "Zn", "O", "Zn", "O", "Zn", "O", "Zn", "O", "Zn", "O", "Zn", "O", "Zn", "O", "Zn", "O", "Zn", "O", "Zn", "O", "Zn", "O", "Zn", "O", "Zn", "O", "Zn", "O", "Zn", "O", "Zn", "O"], "positions_A": [[-0.004, 1.858, 1.262], [-0.004, 1.886, 3.221], [1.593, 0.931, 3.862], [1.607, 0.936, 0.659], [-0.01, 1.876, 6.449], [0.003, 1.87, 8.437], [1.637, 0.93, 9.033], [1.624, 0.939, 5.843], [-1.62, 4.678, 1.268], [-1.614, 4.672, 3.249], [-0.011, 3.735, 3.857], [-0.003, 3.721, 0.671], [-1.622, 4.662, 6.437], [-1.616, 4.668, 8.422], [0.012, 3.75, 9.047], [0.017, 3.748, 5.817], [3.236, 1.853, 1.276], [3.234, 1.868, 3.26], [4.877, 0.938, 3.863], [4.865, 0.935, 0.66], [3.245, 1.872, 6.423], [3.244, 1.868, 8.389], [4.85, 0.927, 9.039], [4.852, 0.929, 5.843], [1.612, 4.678, 1.274], [1.6, 4.672, 3.259], [3.239, 3.755, 3.858], [3.235, 3.733, 0.663], [1.628, 4.68, 6.438], [1.626, 4.673, 8.4], [3.239, 3.731, 9.041], [3.228, 3.734, 5.84], [0.006, 1.868, 11.614], [0.005, 1.901, 13.577], [1.607, 0.949, 14.214], [1.618, 0.944, 11.012], [-1.609, 4.689, 11.625], [-1.601, 4.685, 13.607], [0.007, 3.752, 14.214], [0.009, 3.733, 11.028], [3.246, 1.861, 11.63], [3.245, 1.882, 13.609], [4.882, 0.95, 14.214], [4.874, 0.944, 11.014], [1.626, 4.688, 11.63], [1.615, 4.685, 13.61], [3.248, 3.764, 14.211], [3.247, 3.741, 11.017], [0.003, 1.887, 16.819], [0.001, 1.876, 18.795], [1.621, 0.939, 19.407], [1.619, 0.944, 16.196], [-0.001, 1.87, 22.0], [-0.002, 1.867, 23.978], [1.617, 0.932, 24.593], [1.619, 0.935, 21.385], [-0.003, 1.866, 27.192], [-0.004, 1.866, 29.175], [1.623, 0.926, 29.779], [1.615, 0.931, 26.572], [-1.611, 4.682, 16.814], [-1.619, 4.681, 18.793], [0.001, 3.746, 19.409], [0.003, 3.749, 16.176], [-1.621, 4.676, 22.0], [-1.622, 4.673, 23.979], [-0.003, 3.737, 24.593], [-0.001, 3.741, 21.387], [-1.623, 4.671, 27.185], [-1.624, 4.668, 29.164], [-0.003, 3.742, 29.785], [-0.003, 3.735, 26.572], [3.243, 1.88, 16.807], [3.24, 1.875, 18.787], [4.859, 0.939, 19.407], [4.866, 0.945, 16.196], [3.239, 1.87, 22.0], [3.237, 1.867, 23.979], [4.858, 0.932, 24.593], [4.859, 0.935, 21.385], [3.237, 1.866, 27.183], [3.236, 1.866, 29.16], [4.849, 0.926, 29.779], [4.858, 0.931, 26.572], [1.618, 4.682, 16.813], [1.62, 4.681, 18.792], [3.24, 3.745, 19.406], [3.244, 3.752, 16.196], [1.619, 4.676, 22.0], [1.617, 4.673, 23.979], [3.237, 3.738, 24.592], [3.239, 3.741, 21.385], [1.617, 4.671, 27.184], [1.616, 4.669, 29.163], [3.236, 3.734, 29.781], [3.237, 3.737, 26.57]]}, "run_times": ["r²SCAN+rVV10 relaxation of a strained layer in VASP, 2 runs (4 to 32 atoms): 114 to 1,597 s each on 16 vCPUs (AMD EPYC).", "r²SCAN and HSE06 levels of a strained layer in VASP, 2 runs (4 to 32 atoms): 305 to 2,966 s each on 16 vCPUs (AMD EPYC, Intel Xeon).", "r²SCAN levels of a strained layer, without and with spin–orbit coupling, in VASP, 2 runs (4 to 32 atoms): 56 to 687 s each on 16 vCPUs (AMD EPYC, Intel Xeon).", "r²SCAN relaxation of the superlattice in VASP, 2 runs (96 atoms): 1,374 to 2,306 s each on 60 vCPUs (AMD EPYC, Intel Xeon)."]}